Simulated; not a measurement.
{"formula": "In2O(PO4)", "space_group": "P-1", "property": "point defect", "of": {"defect": "S on O's site", "site": ["O", "2i", 0.2559, 0.9865, 0.0359]}, "method": {"name": "HSE06 supercell at one k-point, with the atoms held where r²SCAN left them after a search in PBEsol, and corrected for its size", "program": "VASP 6.6.1, with our DFT code for the band gap and the permittivities, and pydefect 0.10.1 for the correction", "known_error": "This sort of defect wasn't checked systematically, but donors' levels deeper than 0.1 eV were 0.3 eV from measured ones on average, and anion vacancies' 0.5 eV; it binds localised holes less deeply than our study in r²SCAN, by up to 2 eV in the widest gaps."}, "notes": ["An electron that might trap itself beside it wasn't sought.", "The remaining notes are on the crystal's structure and ground state.", "The gap in r²SCAN is typically 20 to 30% too narrow, by our tests."], "caution": "Some of these results are doubtful; see the notes after them.", "structure": {"cell": {"a": 5.259, "b": 6.368, "c": 6.832, "alpha": 107.64, "beta": 109.26, "gamma": 95.76}, "sites": [["In", "2i", 0.0693, 0.2878, 0.0127], ["In", "2i", 0.3332, 0.8689, 0.7297], ["P", "2i", 0.334, 0.3195, 0.6042], ["O", "2i", 0.1014, 0.3064, 0.3896], ["O", "2i", 0.2085, 0.1752, 0.7112], ["O", "2i", 0.2559, 0.9865, 0.0359], ["O", "2i", 0.4216, 0.7674, 0.4375], ["O", "2i", 0.4434, 0.5639, 0.7749]], "relaxed_in": "r²SCAN", "starting_structure": "a measured one from the Crystallography Open Database"}, "values": {"stable_charges": null, "transition_levels": null}, "ground_state": {"method": "r²SCAN", "program": "our DFT code", "energy_above_hull_meV_per_atom": 0, "magnetic_order": "none"}, "notes_on_the_results": {"notes": ["Charges from +2 to −2 were calculated, in a supercell of 80 atoms whose images lie 10.5 Å apart. There, at one mean-value k-point, away from Γ, VASP relaxed 19 defect structures with PBEsol, and then, with r²SCAN, the best at each charge that the defect held. A relaxation stops, often at its first step in the second functional, once it is predicted to gain under 4 meV more in the first or 8 meV in the second, and that gain is counted. One that runs out of steps may have up to 50 meV left. The size correction (after Kumagai and Oba) uses a static permittivity of 11.3 to 13.2 by axis. Of three sites it is on the one that is lowest at a charge of 0, by 0.57 and 0.71 eV in PBEsol. Its other charges were started only there, and on another site its levels may differ. Of the five sites that O has, only three were calculated.", "VASP then ran HSE06 on four of the defect's structures and on the perfect cell, with the atoms held. Those are the states that were stable in r²SCAN or might become so, and the hybrid hasn't tested any other charge. The valence-band top is the perfect cell's highest level, moved by r²SCAN's step from its k-point to the true top, and the gap of 3.3 eV is HSE06's by our DFT code.", "Its levels in HSE06 aren't settled, since the study in r²SCAN, with self-interaction taken out, traps a hole on it, and the hybrid binds it less than that study does, and by under 0.6 eV if at all, on a structure from that study.", "Counting from the valence-band top, the study from r²SCAN's energies, in the same gap, has (+2/+1) unsettled at 0.71 eV; (+1/0) at 1.09 eV. That study's energy at a charge of +1 isn't plain r²SCAN's, whose self-interaction tends to spread a carrier. The trapped hole's energy is taken from its orbital, as calculated in the same structure without that carrier.", "These further numbers aren't settled. By HSE06's own states, at +2, +1 and 0, the metastable (+1/0) lies 0.57 eV above the valence-band top, and (+2/0) lies 0.97 eV above the valence-band top."]}, "run_times": {"this_property": ["Our DFT code, r²SCAN single point (16 atoms, 48 k-points): 12 s on 4 vCPUs (AMD EPYC).", "Our DFT code, HSE06 single point with band energies (16 atoms, 48 k-points, bands at 2 k-points): 2.2 min on 16 vCPUs (AMD EPYC).", "Our DFT code, r²SCAN single point with band energies (16 atoms, 120 k-points, bands at 4 k-points): 8 s on 16 vCPUs (AMD EPYC).", "Our DFT code, r²SCAN DFPT Γ-point phonons, permittivity and Born charges with their ground state (16 atoms, 80 k-points, further k-points of its own for the field's response): 50 s on 16 vCPUs (AMD EPYC).", "pydefect, finite-size charge corrections, 29 runs: 2 to 7 s each on 4 vCPUs, summing to 92 s.", "Its runs, timed or not, include those on the perfect crystal, and the semilocal search for the defect's structures."]}}